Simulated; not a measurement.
{"title": "The residual resistivity of Al2Y (C15) with Al on sites of Y, 5.9 for each 100 of all its sites, which is 18% of its Y sites", "composition, at.%": {"Y": 27.5, "Al": 72.5}, "the perfect crystal": "Al2Y (C15), Fd-3m (227)", "series": ["The residual resistivity of Al2Y (C15) with Al on sites of Y", "The residual resistivity of Al2Y (C15) with defects, about 6 for each 100 of all the crystal's sites", "The residual resistivity of aluminides with Al on sites of the other element, about 6 for each 100 of all the crystal's sites"], "method": "The Kubo–Greenwood formula, summed by our own script on the levels and velocities of plane-wave PAW DFT in VASP 6.6.1, in r²SCAN, PBEsol and LDA, all on structures that PBEsol relaxed at 400 eV on 2×2×2 k-points. Each method has one self-consistent run on each cell, on 8 other inequivalent k-points, at 400 eV, with a Gaussian smearing of 0.1 eV and the PBE PAW datasets Al and Y_sv. The runs have no spin, and no moments were tried. A periodic cell conducts perfectly by itself, so each one's conductivity, as a mean over directions, was summed with an added scattering rate η of 0.1 to 0.5 eV (a Lorentzian's half width), and fitted to 1/(ρ + aη) + cη. The result is the cells' mean ρ, and the extrapolation is our own. The atoms are at rest, so it leaves out phonons, as well as grain boundaries, surfaces, spin–orbit coupling and localisation beyond the cell.", "structures found by": "Three supercells of different shapes each had 68 Y and 136 Al sites. In each, 12 random Y atoms were replaced by Al. Each cell was shaken and relaxed on the learned potential PET-MAD, and PBEsol then relaxed its atoms and its cell. The disorder is frozen in, and wasn't annealed. We didn't calculate whether the crystal would hold so much, or would hold it in this form, so a real film may instead have other defects, clusters or a second phase.", "our tests": "We compared about 680 of our results with about 3 defects for each 100 sites, in PBEsol, with the dilute limit by another method and program, which they needn't match exactly. In hosts with ample carriers, about 530 defects with no spin gave a median of 0.99 times that limit, with four fifths between 0.78 and 1.22 times, and all between 0.3 and 2.5. Another 70 weak scatterers, whose limit is under 5 µΩ·cm, gave 0.8 to 2.3 times, and 34 that were run with spin 0.2 to 1.9. In semimetals and other hosts with few carriers, 46 gave 0.1 to 3.3 times. That leaves out the cases that we call unresolved and ten whose guests lay in another place, and no larger amount was compared. The functionals share these errors, so their spread is no bound on them.", "lab check": "This method narrowly passed its lab check on crystals. r²SCAN (or PBEsol, for three with moments) was off by a factor of 1.32 on average, where our limit for passing is 1.35, against the measured residual resistivities of 21 crystals with 2 to 26% of vacancies or solutes. It gave 0.6 to 1.3 times the measured value, but 3.5 times for one nitride whose perfect crystal is unstable. It put in the right order all ten pairs that differ only in amount, and whose measured values differ by over 20%. None had interstitials or exchanged atoms, and none was of NiAl, TiN, Ru, Mo, Rh or Ir.", "doubts": ["The perfect crystal should give zero, but gives 9.0 µΩ·cm in r²SCAN, 11 µΩ·cm in PBEsol and 11 µΩ·cm in LDA, as the fit can take low transitions between a crystal's own bands for scattering. This value may be too high by about as much."], "results": {"r²SCAN": {"the residual resistivity, in µΩ·cm": 88.7, "the same from each cell alone, µΩ·cm": [91.5, 93.4, 81.3], "the same from η of 0.2 to 0.6 eV, µΩ·cm": 92.6, "the same for the perfect crystal, which should give zero, µΩ·cm": 9.0, "states at the Fermi level, per eV and atom": 0.51, "the perfect crystal's states there": 0.59}, "PBEsol": {"the residual resistivity, in µΩ·cm": 91.6, "the same from each cell alone, µΩ·cm": [95.7, 95.5, 83.4], "the same from η of 0.2 to 0.6 eV, µΩ·cm": 95.5, "the same for the perfect crystal, which should give zero, µΩ·cm": 10.8, "states at the Fermi level, per eV and atom": 0.57, "the perfect crystal's states there": 0.71}, "LDA": {"the residual resistivity, in µΩ·cm": 93.2, "the same from each cell alone, µΩ·cm": [97.5, 97.0, 85.0], "the same from η of 0.2 to 0.6 eV, µΩ·cm": 97.0, "the same for the perfect crystal, which should give zero, µΩ·cm": 11.0, "states at the Fermi level, per eV and atom": 0.58, "the perfect crystal's states there": 0.73}}, "the methods' range, as % of their mean": 5, "the resistivity over the number of defects for each 100 of all the sites, µΩ·cm": {"r²SCAN": 15, "PBEsol": 16, "LDA": 16}, "each element's rough share of the states at the Fermi level within the atoms' spheres, in r²SCAN, %": {"Y": 75, "Al": 25}, "the relaxed cells, in PBEsol": {"density, g/cm³": 3.76, "the perfect crystal's density, g/cm³": 3.98, "swelling over the perfect crystal with as many sites, % by volume (unsure by 0.5 points or more)": -2.2, "the largest principal strain of any cell against the perfect crystal, at equal volumes, % (unsure by up to 2 points)": 0.6, "rms move of the atoms from their sites, Å": 0.1, "shortest and typical distance from an atom of the first element to the nearest of the second, Å": {"Y–Y": [3.31, 3.39], "Y–Al": [3.06, 3.14], "Al–Al": [2.66, 2.72]}}, "the first cell": {"vectors, Å": [[3.866, -11.646, 7.738], [-11.636, -7.773, -3.864], [7.746, -7.752, -15.465]], "atoms, Å": [["Al", 2.86, -10.71, -12.53], ["Al", 2.86, -12.68, -10.61], ["Al", 4.79, -12.66, -12.51], ["Al", 4.79, -10.76, -10.55], ["Al", 5.93, -9.88, -13.28], ["Al", -4.89, -14.66, -16.41], ["Al", 6.74, -8.83, -10.63], ["Al", -2.97, -16.53, -16.46], ["Al", -2.96, -14.61, -14.48], ["Al", 1.95, -17.47, -9.69], ["Al", 2.95, -14.53, -8.66], ["Al", 2.98, -16.43, -6.71], ["Al", 4.9, -16.43, -8.65], ["Al", 4.93, -14.55, -6.72], ["Al", 6.77, -10.69, -8.68], ["Al", 6.84, -12.64, -6.74], ["Al", -2.88, -20.4, -12.52], ["Al", -2.88, -18.5, -10.61], ["Al", 7.7, -11.55, -11.63], ["Al", -1.02, -14.57, -12.62], ["Al", -1.01, -16.54, -10.68], ["Al", 0.89, -16.46, -12.63], ["Al", 0.92, -14.58, -10.66], ["Al", 2.94, -18.4, -4.82], ["Al", -0.97, -8.77, -10.61], ["Al", 0.99, -8.7, -12.57], ["Al", 4.85, -18.48, -2.89], ["Al", 6.84, -14.59, -4.81], ["Al", 6.82, -16.57, -2.9], ["Al", 8.76, -16.57, -4.81], ["Al", -2.86, -22.41, -6.78], ["Al", -0.98, -18.52, -8.66], ["Al", -0.97, -20.46, -6.76], ["Al", 0.97, -20.41, -8.66], ["Al", 0.97, -18.45, -6.71], ["Al", -3.82, -15.6, -11.67], ["Al", -0.99, -10.7, -8.69], ["Al", -0.95, -12.64, -6.8], ["Al", 0.95, -12.68, -8.71], ["Al", 0.96, -10.66, -6.76], ["Al", -0.02, -11.7, -11.6], ["Al", 2.9, -6.83, -8.7], ["Al", 2.88, -8.68, -6.73], ["Al", 4.8, -8.79, -8.69], ["Al", 4.79, -6.75, -6.75], ["Al", -0.97, -22.37, -4.84], ["Al", -4.88, -12.58, -10.64], ["Al", -2.91, -12.61, -12.57], ["Al", -2.91, -10.69, -10.62], ["Al", -0.95, -14.55, -4.88], ["Al", -1.0, -16.46, -2.92], ["Al", 1.01, -16.44, -4.86], ["Al", 0.96, -14.53, -2.92], ["Al", 2.9, -10.61, -4.83], ["Al", 2.89, -12.57, -2.94], ["Al", 4.88, -12.57, -4.85], ["Al", 4.85, -10.62, -2.95], ["Al", 3.97, -11.62, -7.79], ["Al", -4.82, -14.57, -8.75], ["Al", -4.81, -16.53, -6.81], ["Al", -2.85, -16.58, -8.7], ["Al", -2.83, -14.61, -6.85], ["Al", -0.06, -19.42, -3.87], ["Al", 2.86, -14.59, -0.96], ["Al", 2.87, -16.52, 0.97], ["Al", 4.81, -16.55, -0.95], ["Al", 4.81, -14.58, 0.97], ["Al", 5.95, -13.64, -2.01], ["Al", -4.83, -18.41, -4.84], ["Al", -4.83, -20.35, -2.89], ["Al", -2.91, -20.39, -4.84], ["Al", -2.93, -18.38, -2.9], ["Al", -0.99, -6.79, -4.83], ["Al", -0.99, -8.72, -2.87], ["Al", 0.96, -8.7, -4.81], ["Al", 0.95, -6.77, -2.88], ["Al", -8.75, -10.64, -8.72], ["Al", 2.87, -4.8, -2.92], ["Al", -6.83, -12.56, -8.72], ["Al", -6.82, -10.63, -6.81], ["Al", -1.0, -18.41, -0.96], ["Al", -4.87, -8.72, -6.78], ["Al", -2.91, -8.76, -8.68], ["Al", -2.93, -6.8, -6.77], ["Al", -1.0, -10.66, -0.94], ["Al", -1.0, -12.61, 0.97], ["Al", 0.96, -12.61, -0.98], ["Al", 0.95, -10.66, 0.97], ["Al", 2.86, -6.79, -0.93], ["Al", 2.88, -8.72, 0.99], ["Al", -6.81, -16.5, -4.84], ["Al", -6.84, -14.56, -2.87], ["Al", -5.89, -13.45, -5.93], ["Al", -4.85, -10.66, -4.84], ["Al", -4.86, -12.6, -2.9], ["Al", -2.89, -12.59, -4.85], ["Al", -2.93, -10.66, -2.88], ["Al", -1.01, -14.54, 2.91], ["Al", -4.87, -4.82, -2.88], ["Al", -2.94, -4.85, -4.83], ["Al", 0.92, -14.53, 4.85], ["Al", 2.91, -10.66, 2.9], ["Al", 2.87, -12.62, 4.81], ["Al", 4.83, -12.6, 2.89], ["Al", -6.77, -18.4, 0.93], ["Al", -4.87, -14.55, -1.0], ["Al", -4.85, -16.48, 0.94], ["Al", -2.93, -16.46, -0.99], ["Al", -2.93, -14.56, 0.96], ["Al", -4.88, -6.76, -0.94], ["Al", 2.84, -16.47, -14.49], ["Al", -2.95, -8.73, -0.94], ["Al", -2.95, -6.79, 1.01], ["Al", -0.99, -2.9, -0.94], ["Al", -0.98, -4.84, 1.02], ["Al", 0.95, -4.83, -0.95], ["Al", 0.97, -2.9, 0.97], ["Al", -4.85, -18.42, 2.86], ["Al", -8.74, -8.73, -2.93], ["Al", -6.8, -8.72, -4.86], ["Al", -6.78, -6.78, -2.91], ["Al", -5.86, -13.7, 2.06], ["Al", 2.88, -18.41, -12.54], ["Al", 2.89, -20.35, -10.62], ["Al", -2.94, -12.61, 2.93], ["Al", 4.83, -18.4, -10.62], ["Al", 6.74, -14.56, -12.54], ["Al", 6.78, -16.47, -10.61], ["Al", 0.98, -8.71, 2.93], ["Al", 8.75, -14.58, -10.58], ["Al", -8.74, -10.63, -1.01], ["Al", -0.98, -20.36, -14.47], ["Al", -6.83, -12.59, -0.99], ["Al", 0.89, -18.36, -14.53], ["Al", 6.78, -18.4, -8.69], ["Al", 6.75, -20.31, -6.78], ["Al", 8.68, -20.35, -8.71], ["Al", 8.7, -18.44, -6.75], ["Al", -0.97, -22.35, -12.5], ["Al", -0.96, -24.3, -10.59], ["Al", -6.78, -16.51, 2.92], ["Al", 0.96, -22.31, -10.6], ["Al", -2.24, -13.9, -17.63], ["Al", 7.56, -8.0, -15.26], ["Al", 2.93, -22.24, -8.66], ["Al", -0.92, -12.53, -14.42], ["Al", 1.01, -12.52, -16.38], ["Al", 1.01, -10.59, -14.51], ["Y", 1.85, -13.53, -13.5], ["Y", -0.18, -15.37, -15.57], ["Y", 3.97, -11.5, -15.3], ["Y", 0.08, -19.38, -11.61], ["Y", 5.85, -13.5, -9.68], ["Y", 3.78, -15.53, -11.49], ["Y", -2.05, -17.51, -13.56], ["Y", 1.94, -21.33, -5.69], ["Y", 0.14, -23.45, -7.76], ["Y", 5.84, -17.46, -5.78], ["Y", 3.78, -19.28, -7.74], ["Y", -1.86, -21.41, -9.62], ["Y", 7.78, -15.5, -7.73], ["Y", -1.96, -13.65, -9.79], ["Y", 1.91, -9.88, -9.67], ["Y", -5.77, -13.69, -13.47], ["Y", 3.95, -7.95, -11.63], ["Y", -1.88, -17.54, -5.75], ["Y", -3.91, -19.49, -7.68], ["Y", 2.07, -13.5, -5.88], ["Y", 0.1, -15.62, -7.83], ["Y", 5.84, -9.67, -5.88], ["Y", 1.86, -17.52, -2.01], ["Y", 3.97, -15.43, -3.78], ["Y", -1.99, -9.71, -5.76], ["Y", -3.91, -11.72, -7.74], ["Y", 1.9, -5.76, -5.78], ["Y", -0.02, -7.83, -7.77], ["Y", -5.79, -9.63, -9.73], ["Y", 7.69, -15.46, -0.08], ["Y", -2.0, -13.55, -1.95], ["Y", -3.96, -15.42, -4.01], ["Y", 1.96, -9.68, -1.91], ["Y", 0.02, -11.62, -3.89], ["Y", 3.97, -7.67, -3.83], ["Y", -2.0, -17.41, 1.97], ["Y", -3.88, -19.38, -0.03], ["Y", 1.93, -13.58, 1.89], ["Y", -0.02, -15.55, -0.02], ["Y", -5.85, -17.42, -1.98], ["Y", 3.97, -11.75, -0.12], ["Y", -5.84, -9.71, -1.95], ["Y", -7.72, -11.71, -3.97], ["Y", -1.98, -5.79, -1.9], ["Y", -3.88, -7.74, -3.84], ["Y", -9.81, -9.59, -5.71], ["Y", -0.05, -3.85, -3.84], ["Y", -7.73, -15.46, 0.08], ["Y", -2.02, -9.72, 1.97], ["Y", -4.01, -11.72, 0.09], ["Y", 1.88, -5.74, 2.02], ["Y", -0.04, -7.75, 0.05], ["Y", 5.76, -21.29, -9.68], ["Y", -4.05, -15.59, 3.94], ["Y", 9.82, -17.56, -9.53], ["Y", 0.03, -11.62, 3.88]]}, "run_times": ["relaxations with the learned potential PET-MAD, and not DFT, 4 runs (204 atoms): 41 to 72 s each on 4 vCPUs (AMD EPYC).", "PBEsol relaxation, in VASP, 4 runs (204 atoms): 1,284 to 3,914 s each on 32 vCPUs (AMD EPYC).", "r²SCAN single point with optical matrix elements, in VASP, 6 runs (204 atoms): 2,137 to 5,333 s each on 32 vCPUs (AMD EPYC, Intel Xeon).", "PBEsol single point with optical matrix elements, in VASP, 6 runs (204 atoms): 1,279 to 2,285 s each on 32 vCPUs (AMD EPYC, Intel Xeon).", "LDA single point with optical matrix elements, in VASP, 6 runs (204 atoms): 1,243 to 3,786 s each on 32 vCPUs (AMD EPYC, Intel Xeon)."]}